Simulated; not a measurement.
{"formula": "V5As4", "space_group": "I4/m", "property": "relaxed structure and formation energy", "method": {"name": "r²SCAN", "program": "dft", "known_error": "On magnetic metals in our tests, it missed measured formation enthalpies by 0.08 eV per atom and volumes by 2% on average. Its competing phases and elements may have used any of our builds. Put on one zero, their energies agreed within 0.13 meV per atom in nine of ten, but about one magnetic run in fifty ended in another state."}, "notes": ["A learned potential took the relaxation's first steps, and DFT finished it. No distortion of lower symmetry was looked for, except any that an order of spins or orbitals brings, so the crystal may be unstable against one.", "The hull is built from a list of measured and predicted phases of these elements, in the same method. Most of those were relaxed by a learned potential and then loosely by DFT, which in a few left the potential's cell as it was.", "In our tests the cohesive energies of 22 transition metals missed by 0.4 eV per atom on average, and a compound carries its elements' errors in proportion.", "The states at the Fermi level are averaged over about 0.1 eV.", "A label such as V1 counts that element's sites, in the structure's order.", "The formation energy is relative to bcc V and black As (not its usual form).", "Our list of phases has no other structure of this formula, so none was compared."], "caution": "Some of these results are doubtful; see the notes after them.", "structure": {"cell": {"a": 9.282, "c": 3.242}, "sites": [["V", "2a", 0, 0, 0], ["V", "8h", 0.3078, 0.3763, 0], ["As", "8h", 0.0585, 0.2814, 0]], "relaxed_in": "r²SCAN", "before_relaxation": {"source": "a calculated one from the Open Quantum Materials Database", "space_group": "I4/m", "cell": {"a": 9.306, "c": 3.215}, "sites": [["V", "2a", 0, 0, 0], ["V", "8h", 0.308, 0.375, 0], ["As", "8h", 0.0573, 0.2839, 0]]}}, "values": {"formation_energy_eV_per_atom": -0.6, "energy_above_hull_meV_per_atom": 36, "cohesive_energy_eV_per_atom": 4.47, "band_gap_eV": 0.0, "states_at_fermi_level_per_eV_per_atom": 0.49, "unenhanced_sommerfeld_coefficient_mJ_per_K2_per_mol_of_atoms": 1.15, "density_g_per_cm3": 6.59, "volume_Å3_per_atom": 15.51, "magnetic_order": "antiferromagnetic", "kind_of_order_is_decided_in_this_method": false, "net_moment_μB_per_formula_unit": 0.0, "dimensions_of_bonding": 3, "is_polar": false, "nearest_neighbours_Å": {"V–As": 2.48}, "neighbours": {"V1": "4 As at 2.67 Å and 10 V (8 at 2.67 and 2 at 3.24 Å)", "V2": "5 As (3 at 2.48 and 2 at 2.51 Å) and 8 V (2 at 2.67 and 6 at 3.00 to 3.24 Å)", "As": "6 V (3 at 2.48, 2 at 2.51 and 1 at 2.67 Å)"}, "lowest_mixture_of_other_formulas": [{"formula": "V4As3", "space_group": "C2/m", "share_of_atoms": 0.778, "formation_energy_eV_per_atom": -0.629, "structure_is_from": "the Materials Project"}, {"formula": "VAs", "space_group": "Cmcm", "share_of_atoms": 0.222, "formation_energy_eV_per_atom": -0.658, "structure_is_from": "the Materials Project"}], "energy_above_that_mixture_meV_per_atom": 36}, "notes_on_the_results": {"notes": ["Through its 4 As, V1 shares edges with 8 V, and corners with 4 V (V–As–V 123°). Through its 5 As, V2 shares edges with 8 V, and corners with 9 V (V–As–V 123 to 139°).", "The relaxed crystal is itself among the listed phases, one built by analogy with a form of Ta₅As₄.", "The magnetic order is undecided, since the lowest states are too close to rank with confidence. DFT often gives a metal weak moments that the real one lacks, so this one's may not be real."]}, "run_times": {"relaxation_and_ground_state": ["The learned potential PET-OMat, first guess at the structure, which DFT may not use (9 atoms): 9 s on 4 vCPUs (AMD EPYC).", "r²SCAN single point, 7 runs (9 atoms): from 8 s (324 k-points, light settings) to 31 s (324 k-points, spin-polarised, light settings) on 4 vCPUs (AMD EPYC), summing to 2.3 min.", "r²SCAN single point, 8 runs (spin-polarised): from 11 s (18 atoms, 162 k-points, light settings) to 39 s (9 atoms, 648 k-points) on 16 vCPUs (AMD EPYC), summing to 3.4 min.", "r²SCAN relaxation, 4 runs (9 atoms): from 10 s (324 k-points, 5 steps) to 88 s (648 k-points, spin-polarised, 7 steps) on 16 vCPUs (AMD EPYC), summing to 2.2 min.", "r²SCAN single point with band energies (9 atoms, 648 k-points, bands at 390 k-points, spin-polarised): 51 s on 16 vCPUs (AMD EPYC).", "Together these used 1.9 vCPU-hours."]}}